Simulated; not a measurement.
{"formula": "BaBeCl4", "space_group": "P2_1/m", "property": "electric field gradients and quadrupole couplings", "method": {"name": "r²SCAN+rVV10", "program": "dft", "known_error": "In our tests on 74 crystals, 83 quadrupole couplings of various elements lay typically 10% from the measured ones, and within 25% four times in five, though small ones can be far off."}, "notes": ["The gradients are for atoms at rest. Vzz is the tensor's principal value of largest size. A coupling is the size of eQVzz/h, for the isotope's tabulated quadrupole moment Q (Stone, IAEA, INDC(NDS)-0833, 2021). A site's number counts its element's sites in the structure's order.", "The remaining notes are on the crystal's structure and ground state.", "The gap of a halide in r²SCAN+rVV10 is typically 25 to 35% too narrow, by our tests."], "caution": "Some of these results are doubtful; see the notes after them.", "structure": {"cell": {"a": 5.92, "b": 9.275, "c": 6.078, "beta": 98.77}, "sites": [["Ba", "2e", 0.1189, 0.25, 0.1632], ["Be", "2e", 0.6061, 0.25, 0.6718], ["Cl", "2e", 0.2658, 0.25, 0.6822], ["Cl", "2e", 0.6504, 0.25, 0.3498], ["Cl", "4f", 0.2472, 0.5743, 0.165]], "relaxed_in": "r²SCAN+rVV10", "starting_structure": "a calculated one from the Alexandria database"}, "values": {"sites": {"Ba": {"Vzz_1e21_V_per_m2": -4.26, "asymmetry": 0.35, "isotope": "137Ba", "quadrupole_coupling_size_MHz": 24.3, "highest_NQR_line_MHz": 12.4}, "Be": {"Vzz_1e21_V_per_m2": -0.048, "asymmetry": 0.61, "isotope": "9Be", "quadrupole_coupling_size_MHz": 0.062, "highest_NQR_line_MHz": 0.033}, "Cl1": {"Vzz_1e21_V_per_m2": 7.32, "asymmetry": 0.81, "Vzz_axis": "towards a neighbouring Be", "isotope": "35Cl", "quadrupole_coupling_size_MHz": 14.5, "highest_NQR_line_MHz": 7.99}, "Cl2": {"Vzz_1e21_V_per_m2": 8.08, "asymmetry": 0.73, "Vzz_axis": "towards a neighbouring Be", "isotope": "35Cl", "quadrupole_coupling_size_MHz": 16.0, "highest_NQR_line_MHz": 8.66}, "Cl3": {"Vzz_1e21_V_per_m2": 9.1, "asymmetry": 0.4, "Vzz_axis": "towards a neighbouring Be", "isotope": "35Cl", "quadrupole_coupling_size_MHz": 18.0, "highest_NQR_line_MHz": 9.23}}}, "ground_state": {"method": "r²SCAN+rVV10", "program": "dft", "energy_above_hull_meV_per_atom": 21, "magnetic_order": "none"}, "notes_on_the_results": {"notes": ["By Löwdin's projections, Cl1's p orbital along the axis of Vzz holds 1.70 electrons, and the two across it 1.86 each on average; Cl2's p orbital along the axis of Vzz holds 1.70 electrons, and the two across it 1.86 each on average; Cl3's p orbital along the axis of Vzz holds 1.69 electrons, and the two across it 1.87 each on average. These counts move charge from anions to cations, so they compare only between sites with like neighbours, and to about 0.03 electron. In our tests an imbalance of under 0.2 electron followed the gradient poorly.", "Where the asymmetry is near 1, Vzz's sign and axis say little.", "The remaining notes are on the crystal's structure and ground state.", "The crystal lies 21 meV per atom above another structure of this formula, one built by analogy with a form of SrBeF₄, in space group P2_1/c."]}, "run_times": {"this_property": ["r²SCAN+rVV10 single point with electric field gradients (12 atoms, 120 k-points): 14 s on 16 vCPUs (Intel Xeon).", "r²SCAN+rVV10 single point (12 atoms, 120 k-points): 17 s on 16 vCPUs (Intel Xeon).", "Together these used 8.3 vCPU-minutes."]}}